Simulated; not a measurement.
{"material": "amorphous Zr₀.₈Ta₀.₂O₂.₁ on 4H-SiC", "family": "amorphous insulators on GaN and silicon carbide", "design": {"channel": "4H-SiC", "host": "Zr", "guest": "Ta", "share": 0.2, "nitrogen": 0}, "what": "one periodic stack of amorphous Zr₀.₈Ta₀.₂O₂.₁ and 4H-SiC(0001), with two interfaces", "formula": "Ta6Zr24C120H24O75Si120", "method": "Quenched from the melt with the learned potential PET-MAD, and partly relaxed in r²SCAN with the channel's inner planes held. The barriers use this stack's line-up, HSE06 edges for the channel, and dielectric-dependent PBE0 edges for the vibrating glass. The channel is two mirrored halves, whose backs are capped with hydrogen and face each other across a gap.", "check_against_measurements": {"summary": "Barriers for holes were compared with 18 photoemission values from three groups, mostly of simple oxides on GaN. A change of insulator within one group's values was 0.63 eV off, against 1.03 eV for predicting no change, but among the metal oxides alone it was hardly better than predicting no change. Barriers for electrons failed the same check (1.6 eV off, no better than no change), and oxynitrides, the interface's own dipole and the other properties are unchecked.", "properties": {"barrier for holes": {"bar": "missed, with an error in a change of 0.63 eV, where 0.5 was allowed and predicting no change gives 1.03", "least_change_taken_as_resolved": "0.65 eV"}}, "failed": {"barrier for electrons": "an error in a change of 1.63 eV, against a bar of 0.50 and 1.60 for predicting no change"}}, "known_limit": "Against 12 measured cases on GaN and SiC, ten of this method's conduction edges were within about 0.8 eV, as often high as low. MgO's was about 3 eV too low, and that of an oxide of Al and Ti 1.5 eV too high. So a change in the barrier for electrons between insulators was no better than predicting none.", "caveats": ["By our own rule, a cell is partly crystallised if its cations' strongest Bragg peak is over half a perfect crystal's. Glassy ones have 0.15 to 0.4 of it, and some lie between.", "The hybrid's gaps of these glasses can miss those of real films by about 2 eV either way. Silica's is 9.9 eV against a measured 8.9 (Afanas'ev and Stesmans, 2000), and MgO's barriers on GaN are 2.3 eV for holes and 0.1 for electrons, against a measured 1.2 and 2.8 (Supardan and colleagues, 2019)."], "quench_ps": 13.8, "partly_crystallised": false, "strongest_bragg_peak_of_the_cations": 0.265, "barriers_ev": {"electrons": 0.062, "holes": 2.349}, "r2scan_gap_at_one_k_point_ev": 2.146, "largest_force_left_ev_angstrom": 0.126, "structure_from_learned_potential": {"lattice_angstrom": [[9.228, 5.328, 0.0], [-9.228, 5.328, 0.0], [0.0, 0.0, 43.755]], "sites_fractional": [["Si", 0.9974, 0.5024, 0.6267], ["Si", 0.1656, 0.8375, 0.6256], ["Si", 0.9983, 0.0021, 0.627], ["Si", 0.1654, 0.3383, 0.6266], ["Si", 0.328, 0.6682, 0.6264], ["Si", 0.3364, 0.1752, 0.6266], ["Si", 0.4963, 0.504, 0.6269], ["Si", 0.6657, 0.8376, 0.6276], ["Si", 0.5, 0.008, 0.6283], ["Si", 0.6665, 0.3394, 0.6259], ["Si", 0.8314, 0.6706, 0.6268], ["Si", 0.8345, 0.1717, 0.6251], ["C", 0.1631, 0.6689, 0.6116], ["C", 0.3333, 0.0055, 0.6127], ["C", 0.1662, 0.1703, 0.6131], ["C", 0.331, 0.5036, 0.6118], ["C", 0.498, 0.8378, 0.6139], ["C", 0.5007, 0.3392, 0.6115], ["C", 0.6647, 0.6702, 0.6127], ["C", 0.8324, 0.0026, 0.612], ["C", 0.666, 0.1711, 0.6122], ["C", 0.8331, 0.5043, 0.6123], ["C", 0.9984, 0.8362, 0.6121], ["C", 0.0009, 0.3389, 0.6115], ["Si", 0.1657, 0.6665, 0.5687], ["Si", 0.3336, 0.0011, 0.5692], ["Si", 0.1665, 0.1672, 0.5693], ["Si", 0.3329, 0.5006, 0.5689], ["Si", 0.4997, 0.8343, 0.5697], ["Si", 0.5002, 0.3344, 0.5688], ["Si", 0.6662, 0.6672, 0.5693], ["Si", 0.8331, 0.0, 0.569], ["Si", 0.6661, 0.1671, 0.569], ["Si", 0.8334, 0.5008, 0.5689], ["Si", 0.9995, 0.8337, 0.5689], ["Si", 0.0006, 0.3347, 0.5687], ["C", 0.1667, 0.5, 0.5545], ["C", 0.3333, 0.8333, 0.5545], ["C", 0.1667, 1.0, 0.5545], ["C", 0.3333, 0.3333, 0.5545], ["C", 0.5, 0.6667, 0.5545], ["C", 0.5, 0.1667, 0.5545], ["C", 0.6667, 0.5, 0.5545], ["C", 0.8333, 0.8333, 0.5545], ["C", 0.6667, 1.0, 0.5545], ["C", 0.8333, 0.3333, 0.5545], ["C", 0.0, 0.6667, 0.5545], ["C", 0.0, 0.1667, 0.5545], ["Si", 0.1667, 0.5, 0.5112], ["Si", 0.3333, 0.8333, 0.5112], ["Si", 0.1667, 1.0, 0.5112], ["Si", 0.3333, 0.3333, 0.5112], ["Si", 0.5, 0.6667, 0.5112], ["Si", 0.5, 0.1667, 0.5112], ["Si", 0.6667, 0.5, 0.5112], ["Si", 0.8333, 0.8333, 0.5112], ["Si", 0.6667, 1.0, 0.5112], ["Si", 0.8333, 0.3333, 0.5112], ["Si", 0.0, 0.6667, 0.5112], ["Si", 0.0, 0.1667, 0.5112], ["C", 0.1667, 0.6667, 0.4968], ["C", 0.3333, 0.0, 0.4968], ["C", 0.1667, 0.1667, 0.4968], ["C", 0.3333, 0.5, 0.4968], ["C", 0.5, 0.8333, 0.4968], ["C", 0.5, 0.3333, 0.4968], ["C", 0.6667, 0.6667, 0.4968], ["C", 0.8333, 0.0, 0.4968], ["C", 0.6667, 0.1667, 0.4968], ["C", 0.8333, 0.5, 0.4968], ["C", 0.0, 0.8333, 0.4968], ["C", 0.0, 0.3333, 0.4968], ["Si", 0.1667, 0.6667, 0.4537], ["Si", 0.3333, 0.0, 0.4537], ["Si", 0.1667, 0.1667, 0.4537], ["Si", 0.3333, 0.5, 0.4537], ["Si", 0.5, 0.8333, 0.4537], ["Si", 0.5, 0.3333, 0.4537], ["Si", 0.6667, 0.6667, 0.4537], ["Si", 0.8333, 0.0, 0.4537], ["Si", 0.6667, 0.1667, 0.4537], ["Si", 0.8333, 0.5, 0.4537], ["Si", 0.0, 0.8333, 0.4537], ["Si", 0.0, 0.3333, 0.4537], ["C", 1.0, 0.5, 0.4394], ["C", 0.1667, 0.8333, 0.4394], ["C", 0.0, 0.0, 0.4394], ["C", 0.1667, 0.3333, 0.4394], ["C", 0.3333, 0.6667, 0.4394], ["C", 0.3333, 0.1667, 0.4394], ["C", 0.5, 0.5, 0.4394], ["C", 0.6667, 0.8333, 0.4394], ["C", 0.5, 1.0, 0.4394], ["C", 0.6667, 0.3333, 0.4394], ["C", 0.8333, 0.6667, 0.4394], ["C", 0.8333, 0.1667, 0.4394], ["Si", 1.0, 0.5, 0.3961], ["Si", 0.1667, 0.8333, 0.3961], ["Si", 0.0, 0.0, 0.3961], ["Si", 0.1667, 0.3333, 0.3961], ["Si", 0.3333, 0.6667, 0.3961], ["Si", 0.3333, 0.1667, 0.3961], ["Si", 0.5, 0.5, 0.3961], ["Si", 0.6667, 0.8333, 0.3961], ["Si", 0.5, 1.0, 0.3961], ["Si", 0.6667, 0.3333, 0.3961], ["Si", 0.8333, 0.6667, 0.3961], ["Si", 0.8333, 0.1667, 0.3961], ["C", 0.1667, 0.6667, 0.3817], ["C", 0.3333, 0.0, 0.3817], ["C", 0.1667, 0.1667, 0.3817], ["C", 0.3333, 0.5, 0.3817], ["C", 0.5, 0.8333, 0.3817], ["C", 0.5, 0.3333, 0.3817], ["C", 0.6667, 0.6667, 0.3817], ["C", 0.8333, 0.0, 0.3817], ["C", 0.6667, 0.1667, 0.3817], ["C", 0.8333, 0.5, 0.3817], ["C", 0.0, 0.8333, 0.3817], ["C", 0.0, 0.3333, 0.3817], ["H", 0.1667, 0.6667, 0.3573], ["H", 0.3333, 0.0, 0.3573], ["H", 0.1667, 0.1667, 0.3573], ["H", 0.3333, 0.5, 0.3573], ["H", 0.5, 0.8333, 0.3573], ["H", 0.5, 0.3333, 0.3573], ["H", 0.6667, 0.6667, 0.3573], ["H", 0.8333, 0.0, 0.3573], ["H", 0.6667, 0.1667, 0.3573], ["H", 0.8333, 0.5, 0.3573], ["H", 0.0, 0.8333, 0.3573], ["H", 0.0, 0.3333, 0.3573], ["Si", 0.0024, 0.5006, 0.9995], ["Si", 0.1676, 0.8366, 0.0006], ["Si", 0.9999, 0.0004, 0.001], ["Si", 0.1659, 0.3369, 0.9988], ["Si", 0.3353, 0.671, 0.999], ["Si", 0.3338, 0.1706, 0.9999], ["Si", 0.5009, 0.5001, 0.9994], ["Si", 0.667, 0.8322, 0.0004], ["Si", 0.5018, 0.0057, 0.9996], ["Si", 0.6667, 0.3336, 0.0027], ["Si", 0.8349, 0.6644, 0.0004], ["Si", 0.8315, 0.1652, 0.9998], ["C", 0.1681, 0.6682, 0.0139], ["C", 0.3348, 0.0036, 0.0143], ["C", 0.1662, 0.1699, 0.0139], ["C", 0.3343, 0.5027, 0.0134], ["C", 0.501, 0.8364, 0.0137], ["C", 0.4996, 0.3352, 0.0152], ["C", 0.6676, 0.6656, 0.0142], ["C", 0.8324, 0.9997, 0.0145], ["C", 0.6673, 0.1667, 0.0151], ["C", 0.8368, 0.5007, 0.0148], ["C", 0.9996, 0.833, 0.0148], ["C", 0.9992, 0.3329, 0.0137], ["Si", 0.167, 0.6667, 0.0573], ["Si", 0.3339, 0.0009, 0.0574], ["Si", 0.1667, 0.1677, 0.0573], ["Si", 0.3335, 0.5005, 0.057], ["Si", 0.5, 0.8338, 0.0572], ["Si", 0.4995, 0.3337, 0.0578], ["Si", 0.6667, 0.6663, 0.0574], ["Si", 0.833, 0.9999, 0.0576], ["Si", 0.6666, 0.1661, 0.0578], ["Si", 0.8345, 0.5005, 0.0578], ["Si", 0.9998, 0.8331, 0.0577], ["Si", 0.9999, 0.3332, 0.0572], ["C", 0.1667, 0.5, 0.0718], ["C", 0.3333, 0.8333, 0.0718], ["C", 0.1667, 1.0, 0.0718], ["C", 0.3333, 0.3333, 0.0718], ["C", 0.5, 0.6667, 0.0718], ["C", 0.5, 0.1667, 0.0718], ["C", 0.6667, 0.5, 0.0718], ["C", 0.8333, 0.8333, 0.0718], ["C", 0.6667, 1.0, 0.0718], ["C", 0.8333, 0.3333, 0.0718], ["C", 0.0, 0.6667, 0.0718], ["C", 0.0, 0.1667, 0.0718], ["Si", 0.1667, 0.5, 0.1151], ["Si", 0.3333, 0.8333, 0.1151], ["Si", 0.1667, 1.0, 0.1151], ["Si", 0.3333, 0.3333, 0.1151], ["Si", 0.5, 0.6667, 0.1151], ["Si", 0.5, 0.1667, 0.1151], ["Si", 0.6667, 0.5, 0.1151], ["Si", 0.8333, 0.8333, 0.1151], ["Si", 0.6667, 1.0, 0.1151], ["Si", 0.8333, 0.3333, 0.1151], ["Si", 0.0, 0.6667, 0.1151], ["Si", 0.0, 0.1667, 0.1151], ["C", 0.1667, 0.6667, 0.1295], ["C", 0.3333, 0.0, 0.1295], ["C", 0.1667, 0.1667, 0.1295], ["C", 0.3333, 0.5, 0.1295], ["C", 0.5, 0.8333, 0.1295], ["C", 0.5, 0.3333, 0.1295], ["C", 0.6667, 0.6667, 0.1295], ["C", 0.8333, 0.0, 0.1295], ["C", 0.6667, 0.1667, 0.1295], ["C", 0.8333, 0.5, 0.1295], ["C", 0.0, 0.8333, 0.1295], ["C", 0.0, 0.3333, 0.1295], ["Si", 0.1667, 0.6667, 0.1726], ["Si", 0.3333, 0.0, 0.1726], ["Si", 0.1667, 0.1667, 0.1726], ["Si", 0.3333, 0.5, 0.1726], ["Si", 0.5, 0.8333, 0.1726], ["Si", 0.5, 0.3333, 0.1726], ["Si", 0.6667, 0.6667, 0.1726], ["Si", 0.8333, 0.0, 0.1726], ["Si", 0.6667, 0.1667, 0.1726], ["Si", 0.8333, 0.5, 0.1726], ["Si", 0.0, 0.8333, 0.1726], ["Si", 0.0, 0.3333, 0.1726], ["C", 1.0, 0.5, 0.1869], ["C", 0.1667, 0.8333, 0.1869], ["C", 0.0, 0.0, 0.1869], ["C", 0.1667, 0.3333, 0.1869], ["C", 0.3333, 0.6667, 0.1869], ["C", 0.3333, 0.1667, 0.1869], ["C", 0.5, 0.5, 0.1869], ["C", 0.6667, 0.8333, 0.1869], ["C", 0.5, 1.0, 0.1869], ["C", 0.6667, 0.3333, 0.1869], ["C", 0.8333, 0.6667, 0.1869], ["C", 0.8333, 0.1667, 0.1869], ["Si", 1.0, 0.5, 0.2302], ["Si", 0.1667, 0.8333, 0.2302], ["Si", 0.0, 0.0, 0.2302], ["Si", 0.1667, 0.3333, 0.2302], ["Si", 0.3333, 0.6667, 0.2302], ["Si", 0.3333, 0.1667, 0.2302], ["Si", 0.5, 0.5, 0.2302], ["Si", 0.6667, 0.8333, 0.2302], ["Si", 0.5, 1.0, 0.2302], ["Si", 0.6667, 0.3333, 0.2302], ["Si", 0.8333, 0.6667, 0.2302], ["Si", 0.8333, 0.1667, 0.2302], ["C", 0.1667, 0.6667, 0.2446], ["C", 0.3333, 0.0, 0.2446], ["C", 0.1667, 0.1667, 0.2446], ["C", 0.3333, 0.5, 0.2446], ["C", 0.5, 0.8333, 0.2446], ["C", 0.5, 0.3333, 0.2446], ["C", 0.6667, 0.6667, 0.2446], ["C", 0.8333, 0.0, 0.2446], ["C", 0.6667, 0.1667, 0.2446], ["C", 0.8333, 0.5, 0.2446], ["C", 0.0, 0.8333, 0.2446], ["C", 0.0, 0.3333, 0.2446], ["H", 0.1667, 0.6667, 0.269], ["H", 0.3333, 0.0, 0.269], ["H", 0.1667, 0.1667, 0.269], ["H", 0.3333, 0.5, 0.269], ["H", 0.5, 0.8333, 0.269], ["H", 0.5, 0.3333, 0.269], ["H", 0.6667, 0.6667, 0.269], ["H", 0.8333, 0.0, 0.269], ["H", 0.6667, 0.1667, 0.269], ["H", 0.8333, 0.5, 0.269], ["H", 0.0, 0.8333, 0.269], ["H", 0.0, 0.3333, 0.269], ["O", 0.1804, 0.6792, 0.9117], ["Zr", 0.9764, 0.2997, 0.6957], ["O", 0.7012, 0.2677, 0.9115], ["O", 0.3151, 0.0103, 0.9006], ["O", 0.1628, 0.34, 0.6646], ["O", 0.2702, 0.1759, 0.8428], ["O", 0.946, 0.2897, 0.8276], ["Zr", 0.2981, 0.6151, 0.7439], ["O", 0.6751, 0.8431, 0.6649], ["O", 0.9951, 0.3901, 0.8992], ["O", 0.6669, 0.3501, 0.6638], ["O", 0.1368, 0.2753, 0.7195], ["O", 0.4168, 0.5234, 0.7305], ["O", 0.319, 0.5108, 0.9151], ["Zr", 0.3354, 0.357, 0.6953], ["O", 0.659, 0.9734, 0.7599], ["O", 0.3222, 0.1771, 0.719], ["Zr", 0.5128, 0.6995, 0.9282], ["Zr", 0.6104, 0.5665, 0.8724], ["O", 0.9074, 0.0365, 0.7937], ["O", 0.1698, 0.3526, 0.9608], ["O", 0.1622, 0.1721, 0.9056], ["Zr", 0.6861, 0.0817, 0.9271], ["O", 0.9895, 0.9889, 0.6644], ["O", 0.7693, 0.2934, 0.7127], ["Ta", 0.4633, 0.259, 0.8244], ["O", 0.5693, 0.729, 0.8786], ["O", 0.5136, 0.1166, 0.7392], ["O", 0.2685, 0.6959, 0.8357], ["O", 0.8341, 0.6552, 0.9624], ["O", 0.8276, 0.6699, 0.6644], ["O", 0.3327, 0.1866, 0.963], ["O", 0.0305, 0.6543, 0.7888], ["O", 0.9295, 0.273, 0.7584], ["O", 0.1833, 0.1855, 0.7815], ["Ta", 0.3179, 0.5834, 0.812], ["O", 0.7439, 0.685, 0.7192], ["O", 0.1727, 0.9081, 0.7662], ["O", 0.4949, 0.633, 0.7886], ["O", 0.6816, 0.6528, 0.9186], ["Ta", 0.715, 0.1697, 0.7498], ["O", 0.5673, 0.4, 0.7138], ["O", 0.7679, 0.72, 0.7787], ["O", 0.1229, 0.5118, 0.7163], ["Zr", 0.8096, 0.3223, 0.8688], ["Zr", 0.3134, 0.3144, 0.932], ["O", 0.8999, 0.4994, 0.8378], ["Zr", 0.1663, 0.0288, 0.8782], ["Zr", 0.9369, 0.4231, 0.7944], ["O", 0.6509, 0.8997, 0.8308], ["Zr", 0.783, 0.5189, 0.6986], ["O", 0.7921, 0.738, 0.8517], ["O", 0.3132, 0.7808, 0.7188], ["O", 0.5047, 0.016, 0.9617], ["O", 0.4744, 0.4956, 0.6637], ["Zr", 0.6996, 0.8617, 0.79], ["O", 0.34, 0.6803, 0.961], ["O", 0.1667, 0.4885, 0.7821], ["Ta", 0.7602, 0.9326, 0.8667], ["O", 0.8183, 0.1549, 0.9625], ["O", 0.609, 0.2608, 0.8476], ["O", 0.0143, 0.4992, 0.9618], ["O", 0.965, 0.0376, 0.8557], ["O", 0.2386, 0.4081, 0.8326], ["O", 0.9943, 0.5021, 0.6655], ["O", 0.6657, 0.3363, 0.9661], ["O", 0.722, 0.2697, 0.7851], ["O", 0.167, 0.829, 0.663], ["O", 0.3464, 0.7583, 0.7802], ["O", 0.3552, 0.1978, 0.6641], ["Zr", 0.8747, 0.8364, 0.9343], ["O", 0.786, 0.944, 0.9118], ["O", 0.1745, 0.8457, 0.9636], ["O", 0.7457, 0.1003, 0.8764], ["O", 0.7907, 0.5217, 0.8879], ["O", 0.1248, 0.8603, 0.8427], ["Zr", 0.9463, 0.69, 0.8591], ["O", 0.3009, 0.6611, 0.6634], ["Zr", 0.0097, 0.1246, 0.7505], ["Zr", 0.51, 0.1863, 0.6939], ["O", 0.3851, 0.0613, 0.8048], ["O", 0.7897, 0.5162, 0.7513], ["O", 0.5053, 0.8804, 0.9158], ["O", 0.5113, 0.4506, 0.8366], ["O", 0.8534, 0.0804, 0.7149], ["Zr", 0.3291, 0.1191, 0.7612], ["O", 0.502, 0.0351, 0.6654], ["O", 0.9996, 0.6769, 0.7134], ["O", 0.9952, 0.8343, 0.8983], ["O", 0.6652, 0.8211, 0.9628], ["Zr", 0.9493, 0.7394, 0.754], ["O", 0.9699, 0.9312, 0.7352], ["O", 0.5002, 0.3876, 0.905], ["O", 0.8504, 0.1873, 0.6616], ["Ta", 0.1684, 0.6874, 0.6896], ["Zr", 0.079, 0.198, 0.8224], ["Zr", 0.3172, 0.877, 0.9309], ["O", 0.9909, 0.9878, 0.964], ["Zr", 0.8325, 0.8856, 0.6946], ["O", 0.4877, 0.3293, 0.7818], ["Zr", 0.2347, 0.8329, 0.8041], ["Zr", 0.6016, 0.5313, 0.7549], ["O", 0.5002, 0.4969, 0.9615], ["Zr", 0.6825, 0.4547, 0.931], ["Ta", 0.1324, 0.4999, 0.928]]}, "structure_after_r2scan": {"lattice_angstrom": [[9.228, 5.328, 0.0], [-9.228, 5.328, 0.0], [0.0, 0.0, 43.755]], "sites_fractional": [["Si", 0.9969, 0.4999, 0.626], ["Si", 0.1652, 0.8342, 0.6254], ["Si", 0.9985, 0.9991, 0.6264], ["Si", 0.1649, 0.3345, 0.6264], ["Si", 0.3276, 0.6651, 0.626], ["Si", 0.3365, 0.1715, 0.6262], ["Si", 0.4952, 0.5002, 0.6268], ["Si", 0.666, 0.8351, 0.6273], ["Si", 0.4999, 0.0042, 0.6275], ["Si", 0.666, 0.336, 0.6257], ["Si", 0.8308, 0.668, 0.6264], ["Si", 0.8341, 0.1688, 0.6247], ["C", 0.1632, 0.6667, 0.6113], ["C", 0.3327, 0.0023, 0.6125], ["C", 0.1666, 0.1676, 0.6129], ["C", 0.3306, 0.5007, 0.6118], ["C", 0.4979, 0.8347, 0.6138], ["C", 0.5006, 0.3364, 0.6115], ["C", 0.6638, 0.6672, 0.6126], ["C", 0.8325, 0.0004, 0.6118], ["C", 0.6658, 0.1684, 0.612], ["C", 0.8322, 0.5018, 0.6122], ["C", 0.9985, 0.8333, 0.6119], ["C", 0.0008, 0.3363, 0.6114], ["Si", 0.1657, 0.6662, 0.5686], ["Si", 0.3334, 0.0005, 0.5691], ["Si", 0.1666, 0.1667, 0.5692], ["Si", 0.3327, 0.5, 0.5689], ["Si", 0.4998, 0.8337, 0.5696], ["Si", 0.5002, 0.334, 0.5687], ["Si", 0.6659, 0.6665, 0.5692], ["Si", 0.8331, 0.9996, 0.5689], ["Si", 0.6661, 0.1667, 0.5689], ["Si", 0.8332, 0.5003, 0.5688], ["Si", 0.9995, 0.8331, 0.5688], ["Si", 0.0007, 0.3344, 0.5686], ["C", 0.1667, 0.5, 0.5545], ["C", 0.3333, 0.8333, 0.5545], ["C", 0.1667, 1.0, 0.5545], ["C", 0.3333, 0.3333, 0.5545], ["C", 0.5, 0.6667, 0.5545], ["C", 0.5, 0.1667, 0.5545], ["C", 0.6667, 0.5, 0.5545], ["C", 0.8333, 0.8333, 0.5545], ["C", 0.6667, 1.0, 0.5545], ["C", 0.8333, 0.3333, 0.5545], ["C", 0.0, 0.6667, 0.5545], ["C", 0.0, 0.1667, 0.5545], ["Si", 0.1667, 0.5, 0.5112], ["Si", 0.3333, 0.8333, 0.5112], ["Si", 0.1667, 1.0, 0.5112], ["Si", 0.3333, 0.3333, 0.5112], ["Si", 0.5, 0.6667, 0.5112], ["Si", 0.5, 0.1667, 0.5112], ["Si", 0.6667, 0.5, 0.5112], ["Si", 0.8333, 0.8333, 0.5112], ["Si", 0.6667, 1.0, 0.5112], ["Si", 0.8333, 0.3333, 0.5112], ["Si", 0.0, 0.6667, 0.5112], ["Si", 0.0, 0.1667, 0.5112], ["C", 0.1667, 0.6667, 0.4968], ["C", 0.3333, 0.0, 0.4968], ["C", 0.1667, 0.1667, 0.4968], ["C", 0.3333, 0.5, 0.4968], ["C", 0.5, 0.8333, 0.4968], ["C", 0.5, 0.3333, 0.4968], ["C", 0.6667, 0.6667, 0.4968], ["C", 0.8333, 0.0, 0.4968], ["C", 0.6667, 0.1667, 0.4968], ["C", 0.8333, 0.5, 0.4968], ["C", 0.0, 0.8333, 0.4968], ["C", 0.0, 0.3333, 0.4968], ["Si", 0.1667, 0.6667, 0.4537], ["Si", 0.3333, 0.0, 0.4537], ["Si", 0.1667, 0.1667, 0.4537], ["Si", 0.3333, 0.5, 0.4537], ["Si", 0.5, 0.8333, 0.4537], ["Si", 0.5, 0.3333, 0.4537], ["Si", 0.6667, 0.6667, 0.4537], ["Si", 0.8333, 0.0, 0.4537], ["Si", 0.6667, 0.1667, 0.4537], ["Si", 0.8333, 0.5, 0.4537], ["Si", 0.0, 0.8333, 0.4537], ["Si", 0.0, 0.3333, 0.4537], ["C", 1.0, 0.5, 0.4394], ["C", 0.1667, 0.8333, 0.4394], ["C", 0.0, 0.0, 0.4394], ["C", 0.1667, 0.3333, 0.4394], ["C", 0.3333, 0.6667, 0.4394], ["C", 0.3333, 0.1667, 0.4394], ["C", 0.5, 0.5, 0.4394], ["C", 0.6667, 0.8333, 0.4394], ["C", 0.5, 1.0, 0.4394], ["C", 0.6667, 0.3333, 0.4394], ["C", 0.8333, 0.6667, 0.4394], ["C", 0.8333, 0.1667, 0.4394], ["Si", 1.0, 0.5, 0.3961], ["Si", 0.1667, 0.8333, 0.3961], ["Si", 0.0, 0.0, 0.3961], ["Si", 0.1667, 0.3333, 0.3961], ["Si", 0.3333, 0.6667, 0.3961], ["Si", 0.3333, 0.1667, 0.3961], ["Si", 0.5, 0.5, 0.3961], ["Si", 0.6667, 0.8333, 0.3961], ["Si", 0.5, 1.0, 0.3961], ["Si", 0.6667, 0.3333, 0.3961], ["Si", 0.8333, 0.6667, 0.3961], ["Si", 0.8333, 0.1667, 0.3961], ["C", 0.1667, 0.6667, 0.3817], ["C", 0.3333, 0.0, 0.3817], ["C", 0.1667, 0.1667, 0.3817], ["C", 0.3333, 0.5, 0.3817], ["C", 0.5, 0.8333, 0.3817], ["C", 0.5, 0.3333, 0.3817], ["C", 0.6667, 0.6667, 0.3817], ["C", 0.8333, 0.0, 0.3817], ["C", 0.6667, 0.1667, 0.3817], ["C", 0.8333, 0.5, 0.3817], ["C", 0.0, 0.8333, 0.3817], ["C", 0.0, 0.3333, 0.3817], ["H", 0.1667, 0.6667, 0.3573], ["H", 0.3333, 0.0, 0.3573], ["H", 0.1667, 0.1667, 0.3573], ["H", 0.3333, 0.5, 0.3573], ["H", 0.5, 0.8333, 0.3573], ["H", 0.5, 0.3333, 0.3573], ["H", 0.6667, 0.6667, 0.3573], ["H", 0.8333, 0.0, 0.3573], ["H", 0.6667, 0.1667, 0.3573], ["H", 0.8333, 0.5, 0.3573], ["H", 0.0, 0.8333, 0.3573], ["H", 0.0, 0.3333, 0.3573], ["Si", 0.0026, 0.4977, 0.9996], ["Si", 0.1681, 0.8337, 0.0002], ["Si", 1.0, 0.9975, 0.0009], ["Si", 0.1662, 0.3334, 0.9989], ["Si", 0.3351, 0.6675, 0.999], ["Si", 0.3344, 0.1676, 0.0001], ["Si", 0.5009, 0.4979, 0.9994], ["Si", 0.6677, 0.8296, 0.0002], ["Si", 0.5027, 0.002, 0.9995], ["Si", 0.6665, 0.33, 0.0029], ["Si", 0.8352, 0.6608, 0.0009], ["Si", 0.8321, 0.1624, 1.0], ["C", 0.1681, 0.6659, 0.0137], ["C", 0.3353, 0.0008, 0.0139], ["C", 0.1664, 0.1669, 0.0138], ["C", 0.3341, 0.4999, 0.0133], ["C", 0.5014, 0.8332, 0.0135], ["C", 0.5, 0.333, 0.0151], ["C", 0.668, 0.6634, 0.0141], ["C", 0.833, 0.9972, 0.0145], ["C", 0.6676, 0.1639, 0.0151], ["C", 0.8366, 0.4971, 0.0149], ["C", 0.0005, 0.8306, 0.0146], ["C", 0.9998, 0.3305, 0.0136], ["Si", 0.167, 0.6664, 0.0572], ["Si", 0.3339, 0.0004, 0.0573], ["Si", 0.1665, 0.1671, 0.0572], ["Si", 0.3334, 0.5, 0.057], ["Si", 0.5, 0.8333, 0.0571], ["Si", 0.4995, 0.3334, 0.0578], ["Si", 0.6667, 0.6658, 0.0574], ["Si", 0.833, 0.9994, 0.0575], ["Si", 0.6665, 0.1655, 0.0578], ["Si", 0.8345, 0.4998, 0.0578], ["Si", 1.0, 0.8326, 0.0576], ["Si", 0.9999, 0.3327, 0.0572], ["C", 0.1667, 0.5, 0.0718], ["C", 0.3333, 0.8333, 0.0718], ["C", 0.1667, 1.0, 0.0718], ["C", 0.3333, 0.3333, 0.0718], ["C", 0.5, 0.6667, 0.0718], ["C", 0.5, 0.1667, 0.0718], ["C", 0.6667, 0.5, 0.0718], ["C", 0.8333, 0.8333, 0.0718], ["C", 0.6667, 1.0, 0.0718], ["C", 0.8333, 0.3333, 0.0718], ["C", 0.0, 0.6667, 0.0718], ["C", 0.0, 0.1667, 0.0718], ["Si", 0.1667, 0.5, 0.1151], ["Si", 0.3333, 0.8333, 0.1151], ["Si", 0.1667, 1.0, 0.1151], ["Si", 0.3333, 0.3333, 0.1151], ["Si", 0.5, 0.6667, 0.1151], ["Si", 0.5, 0.1667, 0.1151], ["Si", 0.6667, 0.5, 0.1151], ["Si", 0.8333, 0.8333, 0.1151], ["Si", 0.6667, 1.0, 0.1151], ["Si", 0.8333, 0.3333, 0.1151], ["Si", 0.0, 0.6667, 0.1151], ["Si", 0.0, 0.1667, 0.1151], ["C", 0.1667, 0.6667, 0.1295], ["C", 0.3333, 0.0, 0.1295], ["C", 0.1667, 0.1667, 0.1295], ["C", 0.3333, 0.5, 0.1295], ["C", 0.5, 0.8333, 0.1295], ["C", 0.5, 0.3333, 0.1295], ["C", 0.6667, 0.6667, 0.1295], ["C", 0.8333, 0.0, 0.1295], ["C", 0.6667, 0.1667, 0.1295], ["C", 0.8333, 0.5, 0.1295], ["C", 0.0, 0.8333, 0.1295], ["C", 0.0, 0.3333, 0.1295], ["Si", 0.1667, 0.6667, 0.1726], ["Si", 0.3333, 0.0, 0.1726], ["Si", 0.1667, 0.1667, 0.1726], ["Si", 0.3333, 0.5, 0.1726], ["Si", 0.5, 0.8333, 0.1726], ["Si", 0.5, 0.3333, 0.1726], ["Si", 0.6667, 0.6667, 0.1726], ["Si", 0.8333, 0.0, 0.1726], ["Si", 0.6667, 0.1667, 0.1726], ["Si", 0.8333, 0.5, 0.1726], ["Si", 0.0, 0.8333, 0.1726], ["Si", 0.0, 0.3333, 0.1726], ["C", 1.0, 0.5, 0.1869], ["C", 0.1667, 0.8333, 0.1869], ["C", 0.0, 0.0, 0.1869], ["C", 0.1667, 0.3333, 0.1869], ["C", 0.3333, 0.6667, 0.1869], ["C", 0.3333, 0.1667, 0.1869], ["C", 0.5, 0.5, 0.1869], ["C", 0.6667, 0.8333, 0.1869], ["C", 0.5, 1.0, 0.1869], ["C", 0.6667, 0.3333, 0.1869], ["C", 0.8333, 0.6667, 0.1869], ["C", 0.8333, 0.1667, 0.1869], ["Si", 1.0, 0.5, 0.2302], ["Si", 0.1667, 0.8333, 0.2302], ["Si", 0.0, 0.0, 0.2302], ["Si", 0.1667, 0.3333, 0.2302], ["Si", 0.3333, 0.6667, 0.2302], ["Si", 0.3333, 0.1667, 0.2302], ["Si", 0.5, 0.5, 0.2302], ["Si", 0.6667, 0.8333, 0.2302], ["Si", 0.5, 1.0, 0.2302], ["Si", 0.6667, 0.3333, 0.2302], ["Si", 0.8333, 0.6667, 0.2302], ["Si", 0.8333, 0.1667, 0.2302], ["C", 0.1667, 0.6667, 0.2446], ["C", 0.3333, 0.0, 0.2446], ["C", 0.1667, 0.1667, 0.2446], ["C", 0.3333, 0.5, 0.2446], ["C", 0.5, 0.8333, 0.2446], ["C", 0.5, 0.3333, 0.2446], ["C", 0.6667, 0.6667, 0.2446], ["C", 0.8333, 0.0, 0.2446], ["C", 0.6667, 0.1667, 0.2446], ["C", 0.8333, 0.5, 0.2446], ["C", 0.0, 0.8333, 0.2446], ["C", 0.0, 0.3333, 0.2446], ["H", 0.1667, 0.6667, 0.269], ["H", 0.3333, 0.0, 0.269], ["H", 0.1667, 0.1667, 0.269], ["H", 0.3333, 0.5, 0.269], ["H", 0.5, 0.8333, 0.269], ["H", 0.5, 0.3333, 0.269], ["H", 0.6667, 0.6667, 0.269], ["H", 0.8333, 0.0, 0.269], ["H", 0.6667, 0.1667, 0.269], ["H", 0.8333, 0.5, 0.269], ["H", 0.0, 0.8333, 0.269], ["H", 0.0, 0.3333, 0.269], ["O", 0.1781, 0.6674, 0.9109], ["Zr", 0.9772, 0.285, 0.6953], ["O", 0.7041, 0.249, 0.9118], ["O", 0.328, 0.9971, 0.9005], ["O", 0.1614, 0.3305, 0.6645], ["O", 0.2856, 0.1591, 0.8419], ["O", 0.96, 0.2716, 0.8272], ["Zr", 0.29, 0.5931, 0.7427], ["O", 0.678, 0.8389, 0.6646], ["O", 0.0016, 0.3752, 0.9006], ["O", 0.6676, 0.3437, 0.6636], ["O", 0.1432, 0.2682, 0.7201], ["O", 0.4165, 0.5101, 0.7307], ["O", 0.3226, 0.5037, 0.915], ["Zr", 0.3365, 0.3424, 0.6948], ["O", 0.6707, 0.9712, 0.7607], ["O", 0.3214, 0.1578, 0.7186], ["Zr", 0.5214, 0.6861, 0.9284], ["Zr", 0.6213, 0.5539, 0.8721], ["O", 0.9175, 0.0218, 0.7929], ["O", 0.1706, 0.3459, 0.9606], ["O", 0.1777, 0.1642, 0.9041], ["Zr", 0.6902, 0.0637, 0.9278], ["O", 0.9917, 0.9845, 0.6637], ["O", 0.7664, 0.2762, 0.7127], ["Ta", 0.4782, 0.2408, 0.8236], ["O", 0.5787, 0.7149, 0.8782], ["O", 0.5152, 0.1029, 0.7392], ["O", 0.2808, 0.6815, 0.8353], ["O", 0.8377, 0.6477, 0.963], ["O", 0.8274, 0.6686, 0.6641], ["O", 0.3343, 0.1821, 0.963], ["O", 0.0361, 0.6341, 0.788], ["O", 0.9303, 0.2584, 0.7581], ["O", 0.1882, 0.17, 0.7803], ["Ta", 0.3291, 0.5691, 0.8117], ["O", 0.7323, 0.6692, 0.7181], ["O", 0.1745, 0.8912, 0.7671], ["O", 0.5084, 0.6219, 0.7895], ["O", 0.6926, 0.6425, 0.9185], ["Ta", 0.7164, 0.165, 0.751], ["O", 0.5632, 0.3853, 0.7133], ["O", 0.7749, 0.7084, 0.7778], ["O", 0.1148, 0.4973, 0.7154], ["Zr", 0.8158, 0.3035, 0.8702], ["Zr", 0.3179, 0.3086, 0.9321], ["O", 0.9191, 0.485, 0.8398], ["Zr", 0.1808, 0.0161, 0.878], ["Zr", 0.9494, 0.4076, 0.7959], ["O", 0.6654, 0.8862, 0.8309], ["Zr", 0.7798, 0.512, 0.6979], ["O", 0.8076, 0.7228, 0.8531], ["O", 0.3057, 0.7635, 0.7192], ["O", 0.5068, 0.0058, 0.9614], ["O", 0.4723, 0.4868, 0.6637], ["Zr", 0.7093, 0.8516, 0.7895], ["O", 0.3383, 0.6734, 0.9607], ["O", 0.1724, 0.4678, 0.7824], ["Ta", 0.7731, 0.9171, 0.8668], ["O", 0.8212, 0.1492, 0.9627], ["O", 0.6214, 0.238, 0.8471], ["O", 0.015, 0.4945, 0.9618], ["O", 0.9767, 0.0202, 0.8552], ["O", 0.2552, 0.3924, 0.8316], ["O", 0.9933, 0.4997, 0.6647], ["O", 0.6643, 0.3265, 0.9661], ["O", 0.7306, 0.2693, 0.7862], ["O", 0.1666, 0.8227, 0.6629], ["O", 0.3469, 0.7345, 0.7795], ["O", 0.3569, 0.1901, 0.6639], ["Zr", 0.8873, 0.8262, 0.9349], ["O", 0.7935, 0.9264, 0.9117], ["O", 0.1753, 0.8401, 0.963], ["O", 0.7583, 0.085, 0.8767], ["O", 0.7977, 0.5033, 0.8886], ["O", 0.1343, 0.8419, 0.843], ["Zr", 0.9619, 0.6733, 0.8619], ["O", 0.2991, 0.6546, 0.6631], ["Zr", 0.0099, 0.108, 0.7494], ["Zr", 0.5131, 0.1749, 0.6937], ["O", 0.3946, 0.0423, 0.8035], ["O", 0.7879, 0.5046, 0.7489], ["O", 0.509, 0.864, 0.9157], ["O", 0.5329, 0.4336, 0.8361], ["O", 0.8657, 0.0688, 0.7131], ["Zr", 0.3306, 0.1037, 0.7609], ["O", 0.5019, 0.0269, 0.6648], ["O", 0.9971, 0.6696, 0.7125], ["O", 0.0106, 0.8247, 0.8995], ["O", 0.667, 0.8173, 0.9626], ["Zr", 0.9544, 0.7253, 0.7544], ["O", 0.9715, 0.914, 0.7345], ["O", 0.5073, 0.3794, 0.9057], ["O", 0.8488, 0.1831, 0.6612], ["Ta", 0.1645, 0.6777, 0.6888], ["Zr", 0.0919, 0.1822, 0.8218], ["Zr", 0.3213, 0.8617, 0.9316], ["O", 0.9934, 0.9838, 0.9637], ["Zr", 0.8344, 0.8684, 0.6929], ["O", 0.4905, 0.3112, 0.7812], ["Zr", 0.2416, 0.8165, 0.804], ["Zr", 0.6026, 0.5198, 0.7545], ["O", 0.4995, 0.4959, 0.9614], ["Zr", 0.6904, 0.444, 0.9311], ["Ta", 0.1363, 0.4916, 0.929]]}, "definitions": "The barrier for holes is the channel's valence edge less the insulator's, and that for electrons is the insulator's conduction edge less the channel's. By our own rule, the glass's valence edge passes over one filled level for every 20 anions, which in oxides usually puts it 0.2 to 0.7 eV under the highest, and with nitrogen can put it further. Its conduction edge passes over up to as many empty levels that are spread over fewer than ten atoms.", "run_times": ["r²SCAN and HSE06 on the channel's crystal (8 atoms): 8 s on 16 vCPUs (Intel Xeon).", "melt, quench and vibrations of the glass with PET-MAD, 6 runs (93 atoms): 1,764 to 1,951 s each on 4 vCPUs (AMD EPYC).", "r²SCAN relaxation of the glass in the DFT code, 6 runs (93 atoms): 109 to 373 s each on 16 vCPUs (AMD EPYC, Intel Xeon).", "levels of the glass in the DFT code, once with HSE06 and twice with dielectric-dependent PBE0, 6 runs (93 atoms): 173 to 375 s each on 16 vCPUs (AMD EPYC).", "melt and quench of the insulator on the channel with PET-MAD, 10 runs (273 atoms): 661 to 1,506 s each on 16 vCPUs (AMD EPYC, Intel Xeon).", "r²SCAN relaxation of the stack in the DFT code, 10 runs (369 atoms): 159 to 1,036 s each on 16 vCPUs (AMD EPYC, Intel Xeon)."]}